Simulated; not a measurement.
{"formula": "Cu2HgSiSe3S", "space_group": "Cm", "property": "point defect", "of": {"defect": "F on S's site"}, "method": {"name": "r²SCAN supercell at one k-point, searched from several starting structures in PBEsol, corrected for its size, and set against HSE06's band edges", "program": "VASP 6.6.1, with our DFT code for the band edges and the permittivity, and pydefect 0.10.1 for the correction", "known_error": "Twenty donors' levels were 0.15 eV from measured ones on average, but the seven deeper than 0.1 eV were 0.4 off and the worst 1.4; formation energies were 0.5 eV off for Schottky and Frenkel pairs, nearly all in halides, and a like calculation of neutral oxygen vacancies was 0.8 eV off."}, "notes": ["F₂ is taken as no richer than at 1000 K and 1 bar, and all else is at 0 K.", "Only the nearest neighbours are listed, so longer bonds may be left out.", "The remaining notes are on the crystal's structure and ground state.", "r²SCAN puts Cu's and Ag's filled d levels too high, so such a compound's gap is typically 0.6 to 1.1 eV too narrow, and can close."], "caution": "Some of these results are doubtful; see the notes after them.", "structure": {"cell": {"a": 8.026, "b": 8.051, "c": 6.669, "beta": 126.51}, "sites": [["Cu", "4b", 0, 0.2351, 0], ["Hg", "2a", 0.501, 0, 0.4883], ["Si", "2a", 1.0006, 0, 0.4774], ["Se", "2a", 0.6435, 0, 0.2122], ["Se", "4b", 0.1289, 0.2204, 0.7511], ["S", "2a", 0.0912, 0, 0.2314]], "relaxed_in": "r²SCAN", "starting_structure": "a calculated one from the Open Quantum Materials Database"}, "values": {"host_band_gap_eV": 1.08, "stable_charges": [1, 0], "transition_levels": [{"charges": "+1/0", "above_valence_band_eV": 1.07, "below_conduction_band_eV": 0.01, "kind": "shallow donor"}], "formation_energy_with_fermi_level_at_valence_band_top_eV": {"+1": 0.55, "0": 1.62, "-1": 2.73}, "formation_energy_with_fermi_level_in_mid_gap_eV": 1.09, "growth_for_these_energies": {"favours_the_defect": "most", "chemical_potentials_from_elements_at_0_K_eV": {"F": -4.09, "S": -0.88}, "in_equilibrium_with": ["the phases into which the crystal would decompose, in its place", "elemental Hg", "solid HgSe from the Materials Project", "solid Cu₅Si₂S₇ (structure by analogy)", "solid Hg₂SiSe₄ (structure by analogy)", "solid Cu₂HgSiSe₄ from the Materials Project", "solid SiF₄ from the Materials Project"]}}, "ground_state": {"method": "r²SCAN", "program": "our DFT code", "energy_above_hull_meV_per_atom": 11, "magnetic_order": "none"}, "notes_on_the_results": {"notes": ["Charges from +1 to −1 were calculated, in a supercell of 48 atoms whose images lie 10.5 Å apart. There, at one mean-value k-point, away from Γ, VASP relaxed twelve defect structures with PBEsol, and then, with r²SCAN, the best at each charge that the defect held. A relaxation stops, often at its first step in the second functional, once it is predicted to gain under 4 meV more in the first or 8 meV in the second, and that gain is counted. One that runs out of steps may have up to 50 meV left. The size correction (after Kumagai and Oba) uses a static permittivity of 11.7 to 16.2 by axis, from our DFT code's perturbation theory with r²SCAN. That functional gives this crystal a direct gap of only 0.37 eV, so the permittivity is a rough one, from a coarse k-mesh that avoids the points of high symmetry.", "Aligned by the mean electrostatic potential, HSE06's valence-band top lies 0.57 eV below r²SCAN's, and its conduction-band bottom 0.13 eV above r²SCAN's, whose gap is 0.37 eV with the supercell's settings. These values leave out spin–orbit coupling, which narrows the ground state's gap by 0.02 eV. Unless it is said below, a deep level stays put while those edges move, so its depth changes by that edge's shift.", "The level (+1/0) is shallow: no deeper state of its electron was found by a search that began in PBEsol, and a hydrogen-like model with a calculated band mass of 0.13 free-electron masses binds it by under 0.01 eV. No negative state was found to be stable in the gap (though the crossing (+1/−1) lies only 0.01 eV inside the conduction band).", "At a charge of +1, it has 1 Si at 1.61 Å, where S had 1 Si at 2.15 Å, 2 Cu at 2.27 Å and 1 Hg at 2.65 Å (of which 2 Cu are now 3.42 to 3.50 Å away and 1 Hg is now 3.32 Å away), and lies 0.7 Å off the site, and 2 Cu atoms have moved 0.8 Å away from the defect's site.", "At a charge of −1 it or the atoms near it can rearrange, but the best such structure that was found misses being stable by 0.04 eV where it comes nearest: it has 1 Si at 1.67 Å, where S had 1 Si at 2.15 Å, 2 Cu at 2.27 Å and 1 Hg at 2.65 Å (of which 2 Cu are now 2.55 to 4.19 Å away and 1 Hg is now 2.90 Å away), and lies 1.6 Å off the site, and one Hg atom has moved 1.9 Å towards the defect's site.", "These energies put the crystal 11 meV per atom above its competing phases of other formulas, which is within the functional's error, so it is taken as level with them, which narrows the chemical potentials' range or fixes them."]}, "run_times": {"this_property": ["Our DFT code, r²SCAN single point (8 atoms, 60 k-points): 10 s on 4 vCPUs (AMD EPYC).", "Our DFT code, HSE06 single point with band energies (8 atoms, 100 k-points, bands at 3 k-points): 93 s on 16 vCPUs (AMD EPYC).", "Our DFT code, r²SCAN single point with band energies (8 atoms, 5×5×5 k-mesh, bands at 4 k-points): 16 s on 4 vCPUs (AMD EPYC).", "Our DFT code, r²SCAN DFPT permittivity and Born charges with their ground state (8 atoms, 60 k-points): 2.7 min on 16 vCPUs (AMD EPYC).", "Our DFT code, r²SCAN DFPT Γ-point phonons with their ground state (8 atoms, 60 k-points): 16 min on 16 vCPUs (AMD EPYC).", "pydefect, finite-size charge corrections, 11 runs: 2 to 3 s each on 4 vCPUs, summing to 26 s.", "Its runs, timed or not, include those on the perfect crystal, and any on an element, but not those behind its hull of competing phases."]}}